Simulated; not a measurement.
{"formula": "PdAu6Sn", "space_group": "Amm2", "property": "Bader charges", "method": {"name": "r²SCAN, with Bader's analysis of the density", "program": "our DFT code", "known_error": "In our tests on over 100 crystals, our DFT code's and VASP's mean charges of an element differed by 0.01 e in the median, and by about 0.3 e at most, in perchlorates, where our DFT code's match a calculation with all the electrons."}, "notes": ["Sites are numbered by element in the order of the structure's list, and are given only where an element's atoms differ by 0.05 e or more.", "A Bader charge is not an oxidation state: in a salt it's usually smaller, and in an alloy it also counts how the atoms share the space.", "Our own script averages the atoms' charges, and gives any maximum of the density on a bond between two like atoms of a non-metal or metalloid to those atoms.", "Electrons between the atoms, as in an electride, count as an atom's unless the density has a maximum there.", "The values leave out spin–orbit coupling."], "structure": {"cell": {"a": 4.906, "b": 5.696, "c": 10.159}, "sites": [["Pd", "2a", 0, 0, 0], ["Au", "2b", 0.5, 0, 0.1628], ["Au", "2b", 0.5, 0, 0.6667], ["Au", "4d", 0, 0.2498, 0.2495], ["Au", "4e", 0.5, 0.2465, 0.915], ["Sn", "2a", 0, 0, 0.4988]], "relaxed_in": "r²SCAN", "starting_structure": "a calculated one from the Alexandria database"}, "values": {"mean_charges_e": {"Pd": -0.06, "Au": -0.14, "Sn": 0.88}, "charges_of_unlike_sites_e": {"Au1": -0.03, "Au2": -0.12, "Au3": -0.18, "Au4": -0.16}, "mean_basin_volumes_Å3": {"Pd": 16.3, "Au": 18.2, "Sn": 16.4}}, "ground_state": {"method": "r²SCAN", "program": "our DFT code", "energy_above_hull_meV_per_atom": 53, "magnetic_order": "none"}, "run_times": {"this_property": ["Our DFT code, r²SCAN single point with Bader charges (8 atoms, 640 k-points): 49 s on 4 vCPUs (AMD EPYC)."]}}